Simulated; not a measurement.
{"formula": "Ni2Ir", "space_group": "I4/mmm", "property": "Bader charges", "method": {"name": "r²SCAN, with Bader's analysis of the density", "program": "our DFT code", "known_error": "In our tests on over 100 crystals, our DFT code's and VASP's mean charges of an element differed by 0.01 e in the median, and by about 0.3 e at most, in perchlorates, where our DFT code's match a calculation with all the electrons."}, "notes": ["A Bader charge is not an oxidation state: in a salt it's usually smaller, and in an alloy it also counts how the atoms share the space.", "Our own script averages the atoms' charges, and gives any maximum of the density on a bond between two like atoms of a non-metal or metalloid to those atoms.", "Electrons between the atoms, as in an electride, count as an atom's unless the density has a maximum there.", "The values leave out spin–orbit coupling.", "The remaining notes are on the crystal's structure and ground state.", "r²SCAN can give a metal moments that are too large, or that the real one lacks, and can choose the wrong order."], "structure": {"cell": {"a": 2.609, "c": 10.603}, "sites": [["Ni", "4e", 0, 0, 0.3297], ["Ir", "2a", 0, 0, 0]], "relaxed_in": "r²SCAN", "starting_structure": "a calculated one from the Alexandria database"}, "values": {"mean_charges_e": {"Ni": 0.15, "Ir": -0.31}, "mean_basin_volumes_Å3": {"Ni": 10.4, "Ir": 15.2}}, "ground_state": {"method": "r²SCAN", "program": "our DFT code", "energy_above_hull_meV_per_atom": 73, "magnetic_order": "ferromagnetic"}, "notes_on_the_results": {"notes": ["The remaining notes are on the crystal's structure and ground state.", "Another structure of this formula, one from Alexandria in space group Cmcm, lies 26 meV per atom below the crystal."]}, "run_times": {"this_property": ["Our DFT code, r²SCAN single point with Bader charges (3 atoms, 6,400 k-points, spin-polarised): 75 s on 4 vCPUs (AMD EPYC)."]}}